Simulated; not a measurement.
{"formula": "Cu2SiS3", "space_group": "Cmc2_1", "property": "Raman spectrum", "method": {"name": "harmonic modes at Γ, from force constants, Born charges and Raman tensors by perturbation theory in r²SCAN, with Placzek's formula for a powder's areas at 532 nm and 300 K, off resonance", "program": "The DFT code, with our own scripts for the modes, their symmetries and their areas", "known_error": "In our tests on 40 insulators, half of 110 measured Raman lines were met within 1.4%, and nine in ten within 7%."}, "notes": ["Strongest means of largest area. Widths aren't calculated, and a narrow line may stand taller.", "Stability away from Γ wasn't calculated.", "The remaining notes are on the crystal's structure and ground state.", "r²SCAN puts Cu's and Ag's filled d levels too high, so such a compound's gap is typically 0.6 to 1.1 eV too narrow, and can close."], "caution": "Some of these results are doubtful; see the notes after them.", "values": {"lines_allowed_by_symmetry": 33, "strongest_line_cm-1": null, "strongest_line_percent_of_area": null, "strongest_line_efficiency_1e-9_per_cm_per_sr": null, "total_efficiency_1e-9_per_cm_per_sr": null, "lines": [{"frequency_cm-1": 69, "symmetry": "A2", "area_percent_of_strongest": null, "kinetic_energy_and_motion": "Cu 78%, S 19%"}, {"frequency_cm-1": 246, "symmetry": "A2", "area_percent_of_strongest": null, "kinetic_energy_and_motion": "S 93%"}, {"frequency_cm-1": 251, "symmetry": "B2", "area_percent_of_strongest": null, "kinetic_energy_and_motion": "S 58%, Si 30%"}, {"frequency_cm-1": 276, "symmetry": "A2", "area_percent_of_strongest": null, "kinetic_energy_and_motion": "S 90%"}, {"frequency_cm-1": 280, "symmetry": "A1", "area_percent_of_strongest": null, "kinetic_energy_and_motion": "S 74%, Cu 16%"}, {"frequency_cm-1": 284, "symmetry": "B1", "area_percent_of_strongest": null, "kinetic_energy_and_motion": "S 84%"}, {"frequency_cm-1": 305, "symmetry": "A1", "area_percent_of_strongest": null, "kinetic_energy_and_motion": "S 85%"}, {"frequency_cm-1": 335, "symmetry": "A1", "area_percent_of_strongest": null, "kinetic_energy_and_motion": "S 85%"}, {"frequency_cm-1": 506, "symmetry": "A1", "area_percent_of_strongest": null, "kinetic_energy_and_motion": "Si 51%, S 49%; stretches Si–S"}, {"frequency_cm-1": 553, "symmetry": "A2", "area_percent_of_strongest": null, "kinetic_energy_and_motion": "Si 61%, S 39%; stretches Si–S"}], "other_lines_cm-1": [72, 89, 92, 96, 101, 114, 117, 123, 162, 163, 166, 189, 200, 259, 284, 296, 299, 320, 363, 402, 438, 484, 552], "optical_modes_by_where_symmetry_allows_them": {"Raman": "8A2", "Raman and infrared": "9A1 + 7B1 + 9B2"}, "mean_electronic_permittivity": 7.83}, "structure": {"cell": {"a": 10.91, "b": 6.352, "c": 6.043}, "sites": [["Cu", "8b", 0.1614, 0.1637, 0], ["Si", "4a", 0, 0.3309, 0.4711], ["S", "4a", 0, 0.3449, 0.8428], ["S", "8b", 0.1616, 0.1771, 0.3749]], "relaxed_in": "r²SCAN", "starting_structure": "a calculated one from the Materials Project"}, "ground_state": {"method": "r²SCAN", "program": "dft", "energy_above_hull_meV_per_atom": 8, "magnetic_order": "none"}, "notes_on_the_results": {"notes": ["Of the 33 lines, 10 are described in full.", "The program's own bound on the numerical error of the Raman tensors, in r²SCAN, stayed over a quarter of their largest entry on the meshes that were tried. That happens where the bands are light and the gap is narrow, and here the gap on the k-mesh is about 1.8 eV. So the lines' areas are unsettled, and nothing that rests on them counts as a value.", "By the unsettled areas, the line of largest area, at 335 cm⁻¹ and of symmetry A1, has an efficiency of 2209 × 10⁻⁹ per cm and steradian, and 22% of the area of all the transverse lines. Together, they have 10234 in the same unit.", "The Raman tensors hadn't settled with the k-points and the real-space grids. The DFT code bounds their error by 32% of the largest entry, and a strength goes as their square.", "With a least direct gap of only 1.75 eV in r²SCAN, the Raman strengths are rough, and in our test a gap of 1.2 eV gave ZnO the wrong strongest line. They grow fast as a gap narrows, so any error in the gap shows in them, and a laser of 2.33 eV that is near the real gap, or above it, gives other strengths, by resonance.", "Polar modes are given at their transverse frequencies, with only the Raman area that is scattered near those. Their longitudinal and oblique waves scatter at other frequencies, up to 583 cm⁻¹, and are left out of the lines, the total and the shares."]}, "run_times": {"this_property": ["r²SCAN DFPT Γ-point phonons, permittivity and Born charges with their ground state (12 atoms, 72 k-points, 288-point k-mesh for the field's response in a reduced basis): 12 min on 16 vCPUs (AMD EPYC).", "r²SCAN DFPT Raman tensors and χ⁽²⁾ with their ground state, 2 runs (12 atoms, 6×6×6 k-mesh for the field's response in a reduced basis): 6.4 min (4×4×4 k-mesh) and 13 min (5×5×5 k-mesh) on 16 vCPUs.", "Together these used 8.2 vCPU-hours."]}}